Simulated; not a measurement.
{"formula": "ZrOF2", "space_group": "Pca2_1", "property": "large polarons", "method": {"name": "r²SCAN+rVV10, by Fröhlich's model and Feynman's solution of it, from the band masses, the Born charges and the vibrations at Γ, with the response to a field in r²SCAN", "program": "dft", "known_error": "In our tests on six simple semiconductors and halides, the electrons' coupling lay within 20% of the value that follows from measurements in five (listed by Devreese, arXiv:cond-mat/0004497) and was half of it in CuCl (whose measured phonon we took from memory), and holes, edges of d or f bands and compounds of Pb, Bi or Po weren't tested."}, "notes": ["Masses are in electron masses, at the polar phonons' energy from each band edge, and α is the Fröhlich coupling. The model leaves out short-range forces, which can trap a carrier whatever its α.", "Here k is in the reciprocal vectors of the cell that is given.", "The remaining notes are on the crystal's structure and ground state.", "The gap of a halide in r²SCAN+rVV10 is typically 25 to 35% too narrow, by our tests."], "caution": "Some of these results are doubtful; see the notes after them.", "values": {"electron_frohlich_coupling": 6.94, "electron_polaron_binding_meV": null, "electron_polaron_mass_m_e": null, "hole_frohlich_coupling": 6.62, "hole_polaron_binding_meV": null, "hole_polaron_mass_m_e": null, "mean_longitudinal_polar_phonon_meV": 66}, "structure": {"cell": {"a": 5.267, "b": 7.444, "c": 4.997}, "sites": [["Zr", "4a", 0.0247, 0.1815, 0], ["O", "4a", 0.1449, 0.0388, 0.3427], ["F", "4a", 0.1831, 0.3361, 0.6978], ["F", "4a", 0.2063, 0.7037, 0.7941]], "relaxed_in": "r²SCAN+rVV10", "starting_structure": "a calculated one from the Open Quantum Materials Database"}, "ground_state": {"method": "r²SCAN+rVV10", "program": "dft", "energy_above_hull_meV_per_atom": 52, "magnetic_order": "none"}, "notes_on_the_results": {"notes": ["ε∞ is 3.19 and ε₀ is 12.9, and 1/ε∞ − 1/ε₀, as a mean over directions, is 0.229. The longitudinal polar modes that screen most lie between 38 and 96 meV.", "Electrons, at a point near k = (0.16, 0.02, 0.37): the conductivity mass is 4.3, and α uses ⟨√m⟩² = 4.3. Summed over the polar modes, α is 6.94, and with a mean phonon of 65 meV the length √(ħ/2mω) is 3.7 Å. The polaron is bound by 526 meV, and its mass is 91. With the band's anisotropy, the coupling adds to the polaron's mass, to first order, as α = 9.03 would in a round band. By direction and band, the masses run from about 1.7 to 12 or more, so one mass stands for them only roughly. The polaron's binding and mass count as no value, since so strongly coupled a carrier may well trap itself and hop, which a large polaron's model doesn't describe. Another valley at a point near k = (0, 0.5, 0), 0.08 eV further from the gap, is left out.", "Holes, at Γ: the conductivity mass is 2.9, and α uses ⟨√m⟩² = 4.0. Summed over the polar modes, α is 6.62, and with a mean phonon of 64 meV the length √(ħ/2mω) is 3.9 Å. The polaron is bound by 484 meV, and its mass is 120. With the band's anisotropy, the coupling adds to the polaron's mass, to first order, as α = 9.48 would in a round band. By direction and band, the masses run from about 1.7 to 96 or more, so one mass stands for them only roughly. The polaron's binding and mass count as no value, since so strongly coupled a carrier may well trap itself and hop, which a large polaron's model doesn't describe. Many carriers would lie further from the edge than the band was followed, so the conductivity mass and the polaron's mass are rough.", "Each band within 0.12 eV of an edge is calculated out to 0.4 Å⁻¹ from it, and interpolated smoothly between the calculated directions. The conductivity mass is from the carriers' mean squared speed in those bands, by Boltzmann's weights. Their kT is set to two fifths of the phonons' energy, so that a parabolic band's current would be carried at that energy.", "For the coupling and the range of masses, a band is taken as a parabola in each direction, which understates α and the polaron's mass where it flattens further out. Where it doesn't reach the phonons' energy, the parabola is fitted where it comes nearest to that, and is rough. In the coupling, a split-off band counts by its Boltzmann factor at 300 K, or is left out if it's over 0.04 eV away and flat in some direction. A polaron's mass is the conductivity mass times the factor that Feynman's whole solution gives for the ellipsoid that best fits its band.", "In this method a strain lowers the structure's energy, so it is mechanically unstable, and these values are for it undistorted."]}, "run_times": {"this_property": ["r²SCAN+rVV10 finite-difference Γ-point phonons with their ground state (16 atoms, 75 k-points): 2.1 min on 16 vCPUs (Intel Xeon).", "r²SCAN DFPT permittivity and Born charges with their ground state (16 atoms, 75 k-points, further k-points of its own for the field's response): 9 s on 16 vCPUs (AMD EPYC).", "r²SCAN+rVV10 single point with band energies, 2 runs (16 atoms, 75 k-points): 15 s (bands at 56 k-points) and 29 s (bands at 393 k-points) on 16 vCPUs (Intel Xeon).", "r²SCAN+rVV10 single point with band energies, 4 runs (16 atoms, 75 k-points): from 7 s (bands at 1 k-point) to 10 s (bands at 12 k-points) on 4 vCPUs (AMD EPYC), summing to 34 s.", "Together these used 51 vCPU-minutes."]}}